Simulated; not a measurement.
{"series": "Li through openings in monolayer 1H-NbS₂", "what_changes": "the opening", "about": "These values are gathered from the members' own records, and the series may have further members that aren't given here. A pair of members is compared in the methods that have both. The methods disagree on it if two put it in opposite orders, each by more than any stated margin, and it's otherwise too close to tell if one is within that margin. Signs are counted likewise. A percentage is null where the mean size is within the margin. Agreement between methods doesn't show that they're right.", "quantities": [{"quantity": "the barrier for one neutral atom to pass through, from where it lands on the upper face (0 where it falls into the opening; a low one can hide a deep trap, as it leaves out the energy to get away), in eV", "methods_and_checks": ["Plane-wave PAW DFT in our DFT code, on a neutral, free-standing sheet. r²SCAN+rVV10 (in TaS₂ and NbS₂, rev-vdW-DF2) relaxed the minima and paths, which the learned potential PET-MAD-S 1.6 proposed, and the other functionals are single points at its structures. The barriers are unchecked, as we found no measured one for a metal's passage through a known opening. Against related measurements, mostly on supported sheets or bulk crystals, r²SCAN+rVV10 missed two of our marks. Taking a top under the free atom's energy plus 0.3 eV as passable, it gave 4 of 5 reported outcomes (3 of them inferred with DFT's help), but not the only one that was blocked, Au at bilayer silica. For K on graphene it gave a binding 46% (0.46 eV) stronger, and a height just over 7% lower, than those on graphite, against marks of 25% and 7%. It met our marks on 6 bond lengths in graphene's holes (1.2% off on average; 4 are EXAFS fits of N-doped carbon powders) and on adatoms' sites and magnetism (5 of 6 right, but not Co's site). The search can miss a lower path or minimum. A second one, with other random starts and twice the effort, moved 5 of 58 random cases' barriers by over 0.1 eV: one down by 0.4 eV (53%), and four up by 8 to 14%. Another learned potential led DFT to a barrier over 0.1 eV lower in 2 of 27 (by 4 to 5%), and to such a deeper minimum in 1 of 28 (by 7% of its binding). Cells about twice as large moved 10 barriers by 0.05 eV on average (1.5% of their mean, but 45% of the smallest), and their binding energies by up to 7%, though the cases that depend most on the k-mesh weren't among them. In 4 cases VASP, on the same structures, differed by up to 0.02 eV in the barrier (at most 8%) and up to 0.13 eV in the binding energy (29% of that one)."], "members": [{"member": "no defect", "rev-vdW-DF2": 4.21, "r²SCAN+rVV10": 4.65, "RPBE": 4.26}, {"member": "one S vacancy in the upper face", "note": "On the way from below the atom meets a trap, out of which it has to climb about 3.3 eV in rev-vdW-DF2, more than the barrier from that side.", "rev-vdW-DF2": 3.3, "r²SCAN+rVV10": 3.5, "RPBE": 3.06}, {"member": "two S vacancies, one in each face and as close as they can be", "rev-vdW-DF2": 2.8, "r²SCAN+rVV10": 2.95, "RPBE": 2.58}], "agreement": {"margin": 0.1, "all methods": {"on_each_member's_sign": {"agree": 3, "disagree": 0}, "on_each_pair's_order": {"agree": 3, "disagree": 0}}, "r²SCAN+rVV10 against rev-vdW-DF2": {"on_each_member's_sign": {"agree": 3, "disagree": 0}, "on_each_pair's_order": {"agree": 3, "disagree": 0}, "mean_difference": 0.263, "mean_absolute_difference_as_percent_of_the_mean_size": 7.7, "mean_absolute_difference_in_changes_between_members_as_percent_of_their_mean_size": 20.6}, "RPBE against rev-vdW-DF2": {"on_each_member's_sign": {"agree": 3, "disagree": 0}, "on_each_pair's_order": {"agree": 3, "disagree": 0}, "mean_difference": -0.137, "mean_absolute_difference_as_percent_of_the_mean_size": 4.9, "mean_absolute_difference_in_changes_between_members_as_percent_of_their_mean_size": 20.6}}}, {"quantity": "the atom's binding energy in the deepest minimum that was found at the opening with the sheet's atoms in their places, from the free atom (positive where it binds), in eV", "methods_and_checks": ["Plane-wave PAW DFT in our DFT code, on a neutral, free-standing sheet. r²SCAN+rVV10 (in TaS₂ and NbS₂, rev-vdW-DF2) relaxed the minima and paths, which the learned potential PET-MAD-S 1.6 proposed, and the other functionals are single points at its structures. The barriers are unchecked, as we found no measured one for a metal's passage through a known opening. Against related measurements, mostly on supported sheets or bulk crystals, r²SCAN+rVV10 missed two of our marks. Taking a top under the free atom's energy plus 0.3 eV as passable, it gave 4 of 5 reported outcomes (3 of them inferred with DFT's help), but not the only one that was blocked, Au at bilayer silica. For K on graphene it gave a binding 46% (0.46 eV) stronger, and a height just over 7% lower, than those on graphite, against marks of 25% and 7%. It met our marks on 6 bond lengths in graphene's holes (1.2% off on average; 4 are EXAFS fits of N-doped carbon powders) and on adatoms' sites and magnetism (5 of 6 right, but not Co's site). The search can miss a lower path or minimum. A second one, with other random starts and twice the effort, moved 5 of 58 random cases' barriers by over 0.1 eV: one down by 0.4 eV (53%), and four up by 8 to 14%. Another learned potential led DFT to a barrier over 0.1 eV lower in 2 of 27 (by 4 to 5%), and to such a deeper minimum in 1 of 28 (by 7% of its binding). Cells about twice as large moved 10 barriers by 0.05 eV on average (1.5% of their mean, but 45% of the smallest), and their binding energies by up to 7%, though the cases that depend most on the k-mesh weren't among them. In 4 cases VASP, on the same structures, differed by up to 0.02 eV in the barrier (at most 8%) and up to 0.13 eV in the binding energy (29% of that one)."], "members": [{"member": "no defect", "rev-vdW-DF2": 3.76, "r²SCAN+rVV10": 3.67, "RPBE": 3.43}, {"member": "one S vacancy in the upper face", "rev-vdW-DF2": 3.49, "r²SCAN+rVV10": 3.63, "RPBE": 3.24}, {"member": "two S vacancies, one in each face and as close as they can be", "note": "In rev-vdW-DF2 a minimum with an atom of the sheet out of its place lies 0.38 eV deeper. In rev-vdW-DF2 a minimum away from the opening lies 0.05 eV deeper.", "rev-vdW-DF2": 3.56, "r²SCAN+rVV10": 3.65, "RPBE": 3.29}], "agreement": {"margin": 0.1, "all methods": {"on_each_member's_sign": {"agree": 3, "disagree": 0}, "on_each_pair's_order": {"agree": 0, "disagree": 0, "too_close_to_tell": 3}}, "r²SCAN+rVV10 against rev-vdW-DF2": {"on_each_member's_sign": {"agree": 3, "disagree": 0}, "on_each_pair's_order": {"agree": 0, "disagree": 0, "too_close_to_tell": 3}, "mean_difference": 0.0467, "mean_absolute_difference_as_percent_of_the_mean_size": 3.0, "mean_absolute_difference_in_changes_between_members_as_percent_of_their_mean_size": 85.2}, "RPBE against rev-vdW-DF2": {"on_each_member's_sign": {"agree": 3, "disagree": 0}, "on_each_pair's_order": {"agree": 2, "disagree": 0, "too_close_to_tell": 1}, "mean_difference": -0.283, "mean_absolute_difference_as_percent_of_the_mean_size": 7.9, "mean_absolute_difference_in_changes_between_members_as_percent_of_their_mean_size": 29.6}}}]}